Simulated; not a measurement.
{"title": "Selective deposition: MoO₂Cl₂ [dichlorodioxomolybdenum] on a layer of the inhibitor Hhfac [hexafluoroacetylacetone (enol)] on bare Mo(110)", "layer": {"each_molecule_binds_by": "Hhfac → C₅HO₂F₆* + ½ H₂", "molecules_in_the_full_cell": 4, "molecules_per_nm2": 2.6, "note": "The layer is taken as given here, whether or not it would form and last at a process's temperature."}, "notation": "A star marks what is bound to the surface, and an inhibitor's group is written as its formula in square brackets.", "series": [{"series": "Selective deposition: MoO₂Cl₂ [dichlorodioxomolybdenum] on a layer of Hhfac [hexafluoroacetylacetone (enol)] on each surface", "what_changes": "the surface"}, {"series": "Selective deposition: each precursor on a layer of Hhfac [hexafluoroacetylacetone (enol)] on bare Mo(110)", "what_changes": "the precursor"}, {"series": "Selective deposition: MoO₂Cl₂ [dichlorodioxomolybdenum] on a layer of each inhibitor on bare Mo(110)", "what_changes": "the inhibitor"}], "method": {"slab": "The slab was cut from the bulk crystal, with 4 atomic layers. The lowest 2 are held at the bulk's places. Its pattern was then repeated in a wider cell. Learned potentials proposed the layer's packing. For this record DFT relaxed all but the 44 held atoms of the slab's 144 (Mo₈₈C₂₀H₄O₈F₂₄), in a periodic cell of 12.96 by 13.34 Å at 117° (1.54 nm²) that is 27.5 Å high. Those atoms and that height are the full layer's.", "dft": "Plane-wave PAW DFT, with a cutoff of 570 eV (around which the plane waves fade out), a 2×2 mesh of k-points shifted from Γ by 0.5 and 0.5 of a step, Gaussian smearing of 0.2 eV and a dipole correction. Each gas is one molecule in a box, at the same cutoff. Structures were converged on r²SCAN+rVV10's own forces, to 0.05 eV/Å, or at worst 0.1, unless a doubt says otherwise, by our optimiser, in which a learned potential only chooses the next point. Each energy is then a single point with a search for lower electronic states, magnetic ones included. The values in optB88-vdW and rev-vdW-DF2 are such single points on r²SCAN+rVV10's structures, and not those methods' own minima or saddles.", "search": "The structures were proposed by the potential PET-MAD (PET-MAD-S 1.6, learned from r²SCAN without spin), with D3(BJ) added. For binding, the whole precursor was dropped on the layer from up to 32 starts, and the lowest were briefly annealed with the layer. A reaction's own start counts as bound too, unless the potential's way in to it has a hump that would hinder it. A lower start behind such a hump is noted, or listed as a reaction if it binds by over 1.8 eV. Each search's energies count from the lowest, in DFT, of a few forms of the layer alone, among them any lower one that it had itself made. These reactions were searched, unless a note says otherwise: the sort that is fastest on the clean face and up to two others, at the roomiest places that the layer leaves, and the likeliest of a few sorts of attack on the inhibitor. For each, the precursor was lowered into the layer from up to 32 starts, held with its bonds half made, and annealed. The lowest structures were climbed to saddles, or scanned along those bonds. Where the top was low, the precursor was also drawn back out by stages, to look for a higher point on its way in. DFT then converged the best path's top and its products, but didn't follow the path between them. A saddle has a negative curvature in DFT along the reacting bonds, and may have soft unstable motions besides. Where none was reached, the top is a structure that springs held, without the springs' energy, which can lie above or below the true saddle. Where the way in has a top too, the values are for the one whose free energy at 500 K is estimated to be higher, and each rate takes whichever is higher by its own method and temperature. A second learned potential also annealed some of the best structures, and its structure is used where DFT found that clearly lower. A lower pose or path, or another reaction altogether, may exist.", "states": "All of these are r²SCAN+rVV10's, unless a key names another method. An atom's number is its place in the cell, and a bonded neighbour is any atom within about 1.3 times the sum of the covalent radii, which at a saddle can be a mere contact. Energies count from the surface before the step, with any arriving gas far away. Atoms' moments are Hirshfeld's. The dipole is the whole cell's, and is positive where its positive end is on top. The room above a site is the mean distance to the inhibitors' nearest heavy atom from points 1.5, 3 and 4.5 Å above it, each counted up to 6 Å. Positions are those of the precursor and the atoms that hold it, with the vacuum along +z.", "rates": "Rates are by transition-state theory, from each named method's energies on r²SCAN+rVV10's structures, with a value for each temperature. The spread is the range of the methods' logarithms. rev-vdW-DF2 and optB88-vdW are close kin, so their agreement shows little. Gases are ideal, with their translation, rigid rotation, symmetry number and spin. Vibrations from the clean face are r²SCAN+rVV10's harmonic ones for the same sort of state without the inhibitor, so they leave out any entropy that crowding takes. Estimated vibrations come from a rule of ours, which turns a gas's rigid motions into soft vibrations and is fitted to calculated ones, so their prefactors are only typical ones. On 919 calculated states, most of them outside that fit, it misses the free energy's thermal part by 12% on average (about 13-fold in a rate at 280 °C), and by far more with bulky ligands, so it's shifted to match a like calculated state where there is one. Every site is taken to cover 0.2 nm², to match the calculated one, to ignore its neighbours and to trap each molecule that strikes it while it's empty. Desorption follows from that by detailed balance. “At once” marks a constant over kT/h, about 10¹³ s⁻¹, where this theory fails and no spread is given. A reaction's rate is how fast an unreacted site is converted for good, if that were its only reaction. A product can fall back until its by-product leaves, or until a further step uses it up, which is assumed to take a second. Only the time that a site spends unreacted is counted, unless a reaction's note says otherwise, so a rate can exceed that step's. A reaction with no barrier, whose product lies below the bound molecule, is taken straight from the gas, with no wait as that molecule, so its rate is an upper limit. The rate includes the wait for a molecule, so it can't exceed the collisions, and methods that all reach that limit may still differ on the barrier. Tunnelling, other conformers and a weakly bound molecule's free gliding are left out, so the spread isn't the whole error. These are single steps on an ideal face, and not rates of growth. An unbonded top on the way in has a loose molecule's estimate, plus 0.14 eV at 500 K, which is the mean excess of six such tops' own vibrations on oxides."}, "known_errors": ["This method's transition states missed our check against measurements: r²SCAN+rVV10 put 18 of 19, mostly of small molecules on silicon and metals, lower against the gas than experiments do, and was off by 0.38 eV on average (76% of their mean size, or 3.7 decades in a rate at 250 °C), and rev-vdW-DF2 by 0.30 eV (59%). A second check judged r²SCAN+rVV10's mean errors by pass marks that we fixed beforehand. Its measurements are mostly of small molecules, and its desorptions mostly of weakly bound ones, near 200 K. The 55 free-energy barriers to desorption from metals were 22% off, mostly too high, which passes, but is no better than guessing one value for all (rev-vdW-DF2 was 30% off, mostly too low, and misses). Without Au and Ag r²SCAN+rVV10's error is 32%, which would miss. The 31 on bare oxides and graphite were 18% off, which passes (rev-vdW-DF2 was 29% off, and misses). The 20 prefactors of desorption were 1.5 decades off, mostly too high, which only just passes, but is no better than guessing one value for all. The 16 free-energy barriers to a first reaction on metals were 26% off, mostly too low, which misses (rev-vdW-DF2 was 26% off, mostly too low, and misses). The 14 free-energy barriers to a layer's decomposition on metals were 51% off, mostly too high, which misses, and is no better than guessing one value for all (rev-vdW-DF2 was 50% off, and misses). The worst was four times too high, in a perfect layer that left its fragments no free site, and 3 more layers gave no value. The 10 chances that a precursor reacts at a collision were 4.2 decades off, too high in 8, which misses, and is no better than guessing one value for all (rev-vdW-DF2 was 4.0 decades off, too high in 8, and misses). About half of those references are our estimates from the dose that saturates a face, whereas the calculation is for its best site. The 12 chances that H₂ or CH₄ reacts at a collision with a metal were 1.6 decades off, too high in 12, which passes (rev-vdW-DF2 was 1.0 decades off, too high in 10, and passes). The 43 full layers' densities were 27% off, which misses. On metals the outcome was right for 42 of 43 molecules that react on heating, and 18 of 27 that leave whole, which misses. Another 5 of its slowest cases hadn't ended. No rate was checked for a precursor of Mo, Ru or Hf, on a native oxide, or for any precursor on a layer.", "The layer is one packing in a small periodic cell, on an ideal slab, and a missing molecule repeats in every cell. A real layer has a range of gaps, and boundaries and dirt, and can spread aside to make room. A co-reactant can also change it, as by hydrolysing a silane's remaining ligands. So these numbers don't say whether a real film grows. No barrier in a layer has been checked against a measurement.", "Forty cases on layers were searched again, from another seed and with twice the effort. In r²SCAN+rVV10, 76 bound states moved by 0.06 eV on average (5% of the binding), and three were lower by 0.2 to 0.9 eV. 126 reactions' tops moved by 0.15 eV (13% of their mean distance from the gas's level): 12 were lower by 0.2 to 1.3 eV, and 14 higher by 0.2 to 1.0. So the fastest rate at 250 °C moved over a hundredfold on 17 of 75 faces. Both searches share their potentials and their rules for sites, and can miss the same path.", "Outside the rates, energies are electronic ones, extrapolated to no smearing, with no zero-point, thermal or entropy terms and no spin–orbit coupling. They hold for this slab and coverage, and the slab's size wasn't varied for this case.", "These are calculated steps on ideal slabs, and no forecast of whether or where a film grows, even where the methods agree. A rule that we built on such steps called 22 of 50 published cases of selective deposition rightly (44%), where always saying “no selectivity” gets 25."], "on_the_full_layer": {"the_layer_alone": {"room_above_the_roomiest_site_Å": 2.1, "work_function_eV": 5.13, "dipole_e_Å": -0.25}, "binding": {"value": {"quantity": "adsorption energy of the whole precursor, which is negative where it binds", "eV": {"r²SCAN+rVV10": -0.43, "optB88-vdW": -0.45, "rev-vdW-DF2": -0.29}, "agreement": "The slab's 3 methods with dispersion agree on the sign, and span 0.16 eV, or 37% of r²SCAN+rVV10's value."}, "held_by": "no bond or hydrogen bond, going by distances", "shortest_distances_Å": {"its Mo to an inhibitor's F": 3.31}, "height_of_its_Mo_above_the_undisturbed_layer's_highest_heavy_atom_Å": 1.1, "bader_charge_of_the_bound_molecule_e": 0.01, "notes_on_the_results": {"doubts": ["The whole precursor binds more strongly once it has entered between the inhibitors, which is listed as a reaction."]}}, "reactions": [{"sort": "scission of its Mo–Cl bond", "equation": "MoO₂Cl₂ → MoO₂Cl* + Cl*"}, {"sort": "scission of its Mo–O bond", "equation": "MoO₂Cl₂ → MoOCl₂* + O*"}, {"sort": "an attack at the F that anchors the inhibitor, with a ligand going to the face's Mo", "equation": "[C₅HF₆O₂]* + MoO₂Cl₂ → Cl* + [C₅HF₆O₂]MoO₂Cl*", "outcome": "Its products lie above any top that was found, so it rises to them.", "values": [{"quantity": "reaction energy with all the products on the surface, from the layer and the gas apart", "eV": {"r²SCAN+rVV10": 0.4, "optB88-vdW": 0.7, "rev-vdW-DF2": 0.85}, "agreement": "The slab's 3 methods with dispersion agree on the sign, and span 0.45 eV, or 112% of r²SCAN+rVV10's value."}], "states": [{"state": "the products on the surface", "energy_eV": 0.4, "lengths_Å": {"Mo145–F97": 2.44, "Mo145–Cl148": 3.83, "Cl148–Mo74": 2.54}, "height_of_its_Mo_above_the_undisturbed_layer's_highest_heavy_atom_Å": -0.5, "bonded_neighbours_Å": {"Mo74": "O121 2.08, Cl148 2.54, 10 Mo at 2.60 to 3.15", "F97": "C94 1.38, Mo145 2.44", "Mo145": "O147 1.67, O146 1.67, O117 2.00, Cl149 2.27, F97 2.44", "Cl148": "Mo70 2.41, Mo74 2.54, Mo80 2.54"}, "bader_charges_e": {"Mo74": 0.41, "F97": -0.7, "Mo145": 2.55, "Cl148": -0.56}, "work_function_eV": 5.26, "dipole_e_Å": -0.36}]}, {"sort": "the whole precursor's entry between the inhibitors, to bind there", "equation": "MoO₂Cl₂ → MoO₂Cl₂*, between the inhibitors"}], "rates": {"celsius": [250, 400, 550], "gas_pressure_Pa": 10, "log10_collisions_with_a_site_per_second": [4.2, 4.2, 4.1], "the_whole_molecule": {"vibrations": "estimated", "entropy_of_adsorption_J_per_mol_K_at_400_C_and_1_bar": -163, "desorption": {"log10_rate_constant_per_second": {"r²SCAN+rVV10": ["at once", "at once", "at once"], "rev-vdW-DF2": ["at once", "at once", "at once"], "optB88-vdW": ["at once", "at once", "at once"]}}, "log10_share_of_sites_taken_if_it_did_not_react": {"r²SCAN+rVV10": [-9.4, -10.1, -10.5], "rev-vdW-DF2": [-10.8, -11.2, -11.4], "optB88-vdW": [-9.2, -10.0, -10.4], "spread": [1.6, 1.2, 1.0]}}, "reactions": [{"equation": "MoO₂Cl₂ → MoO₂Cl* + Cl*"}, {"equation": "MoO₂Cl₂ → MoOCl₂* + O*"}, {"equation": "[C₅HF₆O₂]* + MoO₂Cl₂ → Cl* + [C₅HF₆O₂]MoO₂Cl*, where the inhibitor's group is in square brackets", "note": "Its energy rises all the way to its products, with no transition state. By r²SCAN+rVV10 at 250 °C its product mostly falls back, so its rate rests on the assumed further step, and would be higher if that is quicker.", "vibrations": "estimated", "log10_rate_per_site_per_second_if_it_were_the_only_reaction": {"r²SCAN+rVV10": [-18.9, -17.9, -17.2], "rev-vdW-DF2": [-23.2, -21.2, -19.9], "optB88-vdW": [-21.8, -20.1, -19.0], "spread": [4.3, 3.3, 2.7]}}, {"equation": "MoO₂Cl₂ → MoO₂Cl₂*, between the inhibitors"}]}}, "on_the_layer_with_one_molecule_missing": {"the_layer_alone": {"room_above_the_roomiest_site_Å": 3.3, "work_function_eV": 5.31, "dipole_e_Å": -0.39}, "binding": {"value": {"quantity": "adsorption energy of the whole precursor, which is negative where it binds", "eV": {"r²SCAN+rVV10": -3.99, "optB88-vdW": -3.37, "rev-vdW-DF2": -3.32}, "agreement": "The slab's 3 methods with dispersion agree on the sign, and span 0.67 eV, or 17% of r²SCAN+rVV10's value."}, "held_by": "bonding of its Mo to the face's Mo, bonding of its O to the face's Mo and bonding of its Cl to the face's Mo", "shortest_distances_Å": {"its Mo to the face's Mo": 2.71, "its O to the face's Mo": 2.0}, "height_of_its_Mo_above_the_undisturbed_layer's_highest_heavy_atom_Å": -2.2, "bader_charge_of_the_bound_molecule_e": -1.46}, "reactions": [{"sort": "scission of its Mo–Cl bond", "equation": "MoO₂Cl₂ → MoO₂Cl* + Cl*", "outcome": "DFT converged a saddle, which in the learned potential leads from the whole precursor to the products. On the way in between the inhibitors, the potential found no hump that lay above both its own top of the reaction and a level 1.1 eV under the gas.", "values": [{"quantity": "energy of the saddle, from the layer and the gas apart", "eV": {"r²SCAN+rVV10": -3.87, "optB88-vdW": -3.26, "rev-vdW-DF2": -3.25}, "agreement": "The slab's 3 methods with dispersion agree on the sign, and span 0.62 eV, or 16% of r²SCAN+rVV10's value."}, {"quantity": "barrier, from the bound precursor to the saddle", "eV": {"r²SCAN+rVV10": 0.11, "optB88-vdW": 0.11, "rev-vdW-DF2": 0.07}, "agreement": "The slab's 3 methods with dispersion span 0.04 eV, or 36% of r²SCAN+rVV10's value."}, {"quantity": "reaction energy with all the products on the surface, from the layer and the gas apart", "eV": {"r²SCAN+rVV10": -4.1, "optB88-vdW": -3.42, "rev-vdW-DF2": -3.42}, "agreement": "The slab's 3 methods with dispersion agree on the sign, and span 0.68 eV, or 17% of r²SCAN+rVV10's value."}], "states": [{"state": "the reaction's top", "energy_eV": -3.87, "lengths_Å": {"Mo131–Cl135": 2.79, "Mo131–Mo81": 2.66, "Cl135–Mo86": 2.59}, "height_of_its_Mo_above_the_undisturbed_layer's_highest_heavy_atom_Å": -2.3, "bonded_neighbours_Å": {"Mo81": "Cl135 2.48, 11 Mo at 2.60 to 3.19", "Mo86": "O89 2.10, Cl135 2.59, 10 Mo at 2.62 to 3.24", "Mo131": "O133 1.68, O132 2.05, Cl134 2.41, Cl135 2.79, Mo81 2.66, Mo77 2.82, Mo82 2.92, Mo76 3.28", "Cl135": "Mo81 2.48, Mo86 2.59, Mo85 2.77, Mo131 2.79"}, "bader_charges_e": {"Mo81": 0.13, "Mo86": 0.39, "Mo131": 1.52, "Cl135": -0.57}, "work_function_eV": 5.42, "dipole_e_Å": -0.5}, {"state": "the products on the surface", "energy_eV": -4.1, "lengths_Å": {"Mo131–Cl135": 3.28, "Mo131–Mo81": 2.71, "Cl135–Mo86": 2.51}, "height_of_its_Mo_above_the_undisturbed_layer's_highest_heavy_atom_Å": -2.2, "bonded_neighbours_Å": {"Mo81": "Cl135 2.49, 11 Mo at 2.58 to 3.20", "Mo86": "O89 2.10, Cl135 2.51, 10 Mo at 2.61 to 3.22", "Mo131": "O133 1.68, O132 2.09, Cl134 2.42, Mo81 2.71, Mo77 2.76, Mo82 3.00, Mo76 3.14", "Cl135": "Mo81 2.49, Mo85 2.51, Mo86 2.51"}, "bader_charges_e": {"Mo81": 0.16, "Mo86": 0.41, "Mo131": 1.43, "Cl135": -0.56}, "moments_muB": {"cell": 0.65, "Mo81": -0.07, "Mo86": 0.0, "Mo131": 0.7, "Cl135": 0.01}, "work_function_eV": 5.47, "dipole_e_Å": -0.55}]}, {"sort": "the reaction of a pose as DFT relaxed it", "equation": "MoO₂Cl₂ → its products* (Mo–O parted and Mo–Cl parted)", "outcome": "A pose that the learned potential had reached from the gas, with springs keeping the precursor whole, reacted as DFT relaxed it. No barrier before that pose was searched for.", "values": [{"quantity": "reaction energy with all the products on the surface, from the layer and the gas apart", "eV": {"r²SCAN+rVV10": -4.51, "optB88-vdW": -3.96, "rev-vdW-DF2": -3.95}, "agreement": "The slab's 3 methods with dispersion agree on the sign, and span 0.56 eV, or 12% of r²SCAN+rVV10's value."}], "states": [{"state": "the products on the surface", "energy_eV": -4.51, "height_of_its_Mo_above_the_undisturbed_layer's_highest_heavy_atom_Å": -2.2, "bonded_neighbours_Å": {"Mo131": "O133 1.77, O107 2.02, Cl135 2.26, Mo80 2.74, Mo81 2.74, Mo76 2.76, Mo75 3.39"}, "bader_charges_e": {"Mo131": 1.44}, "work_function_eV": 5.27, "dipole_e_Å": -0.36}], "positions_Å": {"the products on the surface": "Mo75 5.67 3.81 12.61; Mo76 5.26 1.10 12.63; Mo77 4.98 -1.52 12.62; Mo80 3.08 3.31 12.61; Mo81 2.68 0.60 12.85; Mo82 2.26 -2.26 12.52; Mo85 0.38 2.65 12.66; Mo86 -0.10 -0.06 12.77; O107 5.83 2.27 14.30; Mo131 3.90 1.99 14.86; O132 1.00 1.17 13.92; O133 3.07 3.54 14.65; Cl134 3.30 -1.39 14.52; Cl135 3.22 0.90 16.72"}}], "not_searched": ["No further reaction was searched, since in the learned potential the precursor reacts freely with the face itself."], "note_on_the_rates": "The bound precursor hardly leaves at these temperatures, so its metal is taken up however slowly it then reacts.", "rates": {"celsius": [250, 400, 550], "gas_pressure_Pa": 10, "log10_collisions_with_a_site_per_second": [4.2, 4.2, 4.1], "the_whole_molecule": {"vibrations": "estimated", "entropy_of_adsorption_J_per_mol_K_at_400_C_and_1_bar": -196, "desorption": {"log10_prefactor_per_second_at_400_C": 18.2, "arrhenius_activation_energy_eV_at_400_C": {"r²SCAN+rVV10": 3.87, "rev-vdW-DF2": 3.2, "optB88-vdW": 3.26}, "log10_rate_constant_per_second": {"r²SCAN+rVV10": [-19.2, -10.8, -5.6], "rev-vdW-DF2": [-12.7, -5.8, -1.5], "optB88-vdW": [-13.3, -6.2, -1.8], "spread": [6.5, 5.0, 4.1]}}, "log10_share_of_sites_taken_if_it_did_not_react": {"r²SCAN+rVV10": [0.0, 0.0, 0.0], "rev-vdW-DF2": [0.0, 0.0, 0.0], "optB88-vdW": [0.0, 0.0, 0.0], "spread": [0.0, 0.0, 0.0]}}, "reactions": [{"equation": "MoO₂Cl₂ → MoO₂Cl* + Cl*", "note": "By r²SCAN+rVV10 at 250 °C its product mostly falls back, so its rate rests on the assumed further step, and would be higher if that is quicker, as when its parts move apart on the metal or one of them desorbs.", "vibrations": "from the clean face and estimated", "over_its_transition_state_from_the_bound_molecule": {"log10_prefactor_per_second_at_400_C": 13.2, "log10_rate_constant_per_second": {"r²SCAN+rVV10": [11.6, 11.9, 12.2], "rev-vdW-DF2": [12.0, 12.3, 12.4], "optB88-vdW": [11.6, 11.9, 12.2], "spread": [0.4, 0.4, 0.2]}}, "log10_rate_per_site_per_second_if_it_were_the_only_reaction": {"r²SCAN+rVV10": [1.0, 0.8, 0.7], "rev-vdW-DF2": [1.0, 0.8, 0.6], "optB88-vdW": [0.5, 0.4, 0.3], "spread": [0.5, 0.4, 0.4]}}, {"equation": "MoO₂Cl₂ → its products* (Mo–O parted and Mo–Cl parted)", "note": "No barrier was found on the path to its product, so its rate is an upper limit.", "vibrations": "estimated", "log10_chance_that_a_colliding_molecule_reacts_before_it_leaves": {"r²SCAN+rVV10": [0.0, 0.0, 0.0], "rev-vdW-DF2": [0.0, 0.0, 0.0], "optB88-vdW": [0.0, 0.0, 0.0], "spread": [0.0, 0.0, 0.0]}, "log10_rate_per_site_per_second_if_it_were_the_only_reaction": {"r²SCAN+rVV10": [4.2, 4.2, 4.1], "rev-vdW-DF2": [4.2, 4.2, 4.1], "optB88-vdW": [4.2, 4.2, 4.1], "spread": [0.0, 0.0, 0.0]}}]}}, "run_times": ["annealing of the layer with the learned potential PET-MAD and D3(BJ), 2 runs (130 to 144 atoms): 277 to 703 s each on 16 vCPUs (Intel Xeon).", "search for the precursor's poses on the layer with the learned potential PET-MAD and D3(BJ), 2 runs (135 to 149 atoms): 454 to 724 s each on 16 vCPUs (AMD EPYC, Intel Xeon).", "search for the precursor's reaction in the layer with the learned potential PET-MAD and D3(BJ), 4 runs (135 to 149 atoms): 1,904 to 3,421 s each on 16 vCPUs (AMD EPYC, Intel Xeon).", "r²SCAN+rVV10 relaxation of a molecule in the DFT code, with the learned potential PET-MAD choosing the steps (5 atoms): 22 s on 8 vCPUs (AMD EPYC).", "r²SCAN+rVV10 single point of a molecule in the DFT code, with a search for lower electronic states (5 atoms): 30 s on 8 vCPUs (AMD EPYC).", "r²SCAN+rVV10 relaxation, with the learned potential PET-MAD choosing the steps, 13 runs (130 to 149 atoms): 61 to 2,249 s each on 16 vCPUs (AMD EPYC, Intel Xeon).", "anneals by molecular dynamics, and relaxations with a learned potential, and not DFT, 4 runs (135 to 149 atoms): 78 to 162 s each on one shared H100.", "r²SCAN+rVV10 single point, with a search for lower electronic states, 15 runs (130 to 149 atoms): 1,305 to 2,869 s each on 16 vCPUs (AMD EPYC, Intel Xeon).", "r²SCAN+rVV10 held relaxation, with the learned potential PET-MAD choosing the steps, 3 runs (149 atoms): 200 to 785 s each on 16 vCPUs (AMD EPYC, Intel Xeon).", "r²SCAN+rVV10 relaxation, with the learned potential PET-MAD choosing the steps, 2 runs (135 to 149 atoms): 563 to 1,326 s each on 32 vCPUs (AMD EPYC, Intel Xeon).", "r²SCAN+rVV10 single point, with a search for lower electronic states, 2 runs (135 to 149 atoms): 519 to 594 s each on 32 vCPUs (AMD EPYC, Intel Xeon).", "r²SCAN+rVV10 search for a saddle in the DFT code, with the learned potential PET-MAD choosing the steps, 4 runs (135 to 149 atoms): 404 to 1,672 s each on 16 vCPUs (AMD EPYC, Intel Xeon).", "rev-vdW-DF2 single point, with a search for lower electronic states, 13 runs (130 to 149 atoms): 581 to 3,666 s each on 16 vCPUs (AMD EPYC, Intel Xeon).", "optB88-vdW single point, with a search for lower electronic states, 12 runs (130 to 149 atoms): 767 to 2,807 s each on 16 vCPUs (AMD EPYC, Intel Xeon).", "rev-vdW-DF2 single point of a molecule in the DFT code, with a search for lower electronic states (5 atoms): 27 s on 8 vCPUs (AMD EPYC).", "optB88-vdW single point of a molecule in the DFT code, with a search for lower electronic states (5 atoms): 28 s on 8 vCPUs (AMD EPYC).", "a run of the DFT code that needed more memory (149 atoms): 3,245 s on 16 vCPUs (Intel Xeon).", "optB88-vdW single point, with a search for lower electronic states, 3 runs (135 to 149 atoms): 576 to 1,840 s each on 32 vCPUs (Intel Xeon).", "rev-vdW-DF2 single point, with a search for lower electronic states, 2 runs (135 to 149 atoms): 299 to 374 s each on 32 vCPUs (AMD EPYC)."]}